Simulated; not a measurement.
{"material": "amorphous Zr₅₈Hf₄₂ oxide", "nominal_atomic_percent": {"Hf": 14.0, "O": 66.67, "Zr": 19.33}, "how_its_cells_were_made": "The learned potential PET-MAD-S 1.6 cooled 6 melts of about 100 atoms (starting temperature 4200 to 4500 K) at 93 to 290 K/ps, with its pressure corrected to DFT's, to 45% of their starting temperature, and then to 300 K in a few ps. VASP, in r²SCAN+rVV10 without spin, then relaxed each glass's atoms and volume at 0 K. Springs kept the hot anions from pairing. So fast a quench leaves more disorder than a real glass has, and the composition may really crystallise or unmix.", "cell": "Number 6 of 6. One cell's values scatter about the glass's.", "atoms_in_the_cell": {"Hf": 14, "O": 68, "Zr": 20}, "structure": {"method": "A learned potential's quench, last relaxed in r²SCAN+rVV10 by our DFT code.", "cubic_cell_side_angstrom": 10.902, "positions_angstrom": {"Hf": [[0.64, 10.23, 3.45], [4.0, 5.56, 9.26], [5.78, 6.65, 2.79], [1.65, 4.1, 4.83], [7.12, 10.59, 9.09], [10.4, 5.93, 10.33], [5.19, 5.29, 6.25], [10.48, 7.23, 4.63], [4.78, 8.8, 0.06], [3.77, 1.48, 4.45], [2.37, 6.98, 6.73], [9.95, 0.87, 6.96], [9.43, 4.84, 2.79], [4.12, 3.29, 1.38]], "O": [[4.68, 4.1, 7.84], [2.72, 2.76, 9.14], [6.56, 6.88, 6.21], [5.96, 9.53, 6.5], [0.95, 6.97, 0.44], [0.53, 10.25, 10.53], [7.77, 10.51, 4.6], [7.99, 3.82, 10.47], [8.58, 0.84, 9.9], [2.51, 10.89, 3.87], [5.37, 9.01, 8.92], [1.3, 6.05, 4.09], [8.91, 8.04, 5.69], [0.36, 1.73, 8.38], [9.98, 9.51, 2.26], [3.03, 9.9, 10.63], [8.63, 9.32, 0.11], [8.64, 6.53, 10.86], [2.49, 2.74, 6.31], [8.26, 3.19, 2.98], [9.02, 2.83, 7.6], [10.56, 10.03, 7.59], [7.74, 5.8, 2.17], [3.16, 8.62, 5.73], [2.37, 8.49, 8.16], [7.4, 8.12, 3.06], [3.79, 7.06, 2.46], [3.07, 0.35, 8.45], [0.11, 3.64, 3.48], [4.41, 6.79, 7.55], [0.36, 6.96, 6.53], [5.2, 0.03, 3.98], [3.46, 7.26, 10.36], [1.83, 8.67, 2.7], [10.2, 6.85, 2.6], [8.02, 8.85, 8.43], [5.09, 1.77, 0.56], [4.64, 9.66, 1.89], [5.13, 2.3, 3.01], [6.18, 10.34, 10.9], [0.2, 4.09, 6.27], [10.7, 1.06, 2.41], [5.43, 5.23, 4.27], [9.31, 5.45, 4.75], [2.59, 2.87, 3.49], [5.19, 2.55, 5.61], [7.92, 0.62, 1.92], [4.7, 4.41, 10.7], [10.85, 7.56, 9.2], [2.45, 1.91, 0.85], [7.07, 4.35, 6.01], [4.1, 0.46, 6.23], [10.39, 0.78, 5.01], [2.15, 5.51, 8.35], [5.8, 0.97, 8.1], [8.06, 0.31, 7.23], [10.82, 1.96, 0.04], [5.7, 4.56, 1.97], [6.04, 7.29, 0.82], [2.33, 4.58, 1.56], [3.13, 5.35, 5.71], [10.64, 4.36, 9.13], [0.28, 9.04, 4.87], [7.64, 2.04, 5.04], [6.1, 6.03, 9.35], [8.64, 6.24, 7.87], [5.27, 7.99, 4.24], [10.49, 4.51, 1.04]], "Zr": [[7.09, 8.64, 5.0], [9.84, 8.23, 7.59], [3.69, 9.09, 3.63], [1.27, 3.59, 7.96], [1.67, 8.47, 10.07], [6.5, 3.51, 4.04], [4.08, 2.1, 7.67], [8.92, 4.69, 6.65], [0.86, 2.91, 1.7], [8.67, 7.94, 1.54], [6.42, 0.66, 5.98], [3.95, 9.67, 7.39], [9.37, 2.72, 9.62], [9.72, 10.89, 0.65], [5.86, 0.46, 1.79], [1.91, 6.52, 2.18], [6.76, 5.22, 0.25], [8.84, 1.16, 3.67], [6.63, 7.44, 8.08], [1.9, 0.88, 10.05]]}}, "density": {"method": "The volume that VASP's r²SCAN+rVV10 gave after the learned potential's quench.", "known_error": "It was 4% from the measured density (root mean square) in 45 oxide glasses and dense films.", "g_per_cm3": 6.93}, "thermal_conductivity": {"method": "Calculated by the harmonic theory of Allen and Feldman, in r²SCAN+rVV10 without spin, by our plane-wave PAW DFT code. That relaxed the cell's atoms again at its volume, to 0.003 eV/Å, and found its force constants by perturbation theory, at 500 eV and Γ. They were interpolated to 4×4×4 wavevectors, with the long-ranged forces of the Born charges. A mode's diffusivity sums its couplings to the others by the heat flux, and we gave that sum's delta function a Gaussian's standard deviation of 1.1 meV, which is four spacings of the lower half of the modes. The modes have Bose–Einstein statistics, and the structure is frozen at every temperature. Anharmonicity, the long free paths of sound waves, any electrons' heat and a film's interfaces are left out.", "known_error": "It usually reads low, and it failed its check on films. For about 55 bulk oxide glasses at room temperature, it gave a median 0.8 of the measured value, and 0.65 to 1.1 for eight in ten. About a quarter of those were measured as diffusivities, which we multiplied by our own heat capacities. For 19 oxide and nitride films the median was 0.8 too, but that range was 0.5 to 1.6, and it predicted the changes between one laboratory's films no better than assuming none. In–Zn and In–Ga–Zn oxides read 0.45 to 0.75, and no oxide of Hf or Zr could be checked. Other temperatures are nearly unchecked, and the cold values can be much lower still, as Si₃N₄'s was at 100 K.", "at_300_k_w_per_m_k": 0.933, "along_x_y_and_z_at_300_k_w_per_m_k": [0.929, 0.95, 0.921], "by_temperature_w_per_m_k": {"100 K": 0.451, "150 K": 0.637, "200 K": 0.772, "250 K": 0.867, "300 K": 0.933, "400 K": 1.02, "500 K": 1.06, "600 K": 1.09}}, "dielectric_response": {"method": "Perturbation theory in r²SCAN+rVV10 by our DFT code, on a shifted 2×2×2 mesh, with the ions' part from the harmonic modes at Γ. One soft mode can dominate that part in a cell.", "known_error": "These weren't themselves checked against measurements. In 356 oxide cells both constants were a median 2% above those of a method in VASP, whose static constant erred by about 25% against measured oxides. That one was 1.6 to 1.8 times too high for five of nine films with much La or Zr, and only 0.4 to 0.6 of the four highest measured constants, those of Nb₂O₅, SrTa₂O₆, LaLuO₃ and a bismuth borate.", "electronic_dielectric_constant": 4.51, "static_dielectric_constant": 21.2, "mean_born_charges_e": {"Hf": 5.11, "O": -2.55, "Zr": 5.11}}, "notes_on_the_results": {"remarks": ["1 of the 6 melts showed Bragg peaks at first, and ended amorphous only when cooled again, faster."]}, "run_times": ["r²SCAN+rVV10 relaxation, perturbation theory with a field and Allen–Feldman sums in our DFT code (102 atoms): 754 s on 16 vCPUs (AMD EPYC)."]}